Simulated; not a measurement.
{"material": "amorphous Si₇₀Ge₃₀ oxide", "family": "silicate glasses and oxynitrides", "design": {"base": "Si", "second": "Ge", "second_percent": 30, "third": null, "third_percent": 0, "fourth": null, "fourth_percent": 0, "nitrogen": 0}, "nominal_atomic_percent": {"Ge": 10.0, "O": 66.67, "Si": 23.33}, "method": "One cell of this glass, which learned potentials quenched from the melt and DFT then relaxed. One cell's values scatter about the glass's. Springs kept the hot anions from pairing. So fast a quench leaves more disorder than a real glass has, and the composition may really crystallise or unmix. VASP then calculated the cells in r²SCAN+rVV10 at one k-point, without spin. A learned potential proposes how the ions follow a strain or a field, and directions in which it slides are pinned. That can leave one cell's modulus a fifth too high. The moduli are Voigt's averages, an upper bound. Neighbours are counted within 1.32 times the cation's usual distance to its three nearest anions, and their means are over the cations. The mean bond length averages each kind of bond's median. The formation energy is from the elements' crystals and molecules, with no correction. The electrons' responses are plain r²SCAN's. The spectrum is of independent electrons on a finer mesh, with the empty bands raised by HSE06's shift. Tauc's line is fitted where α is 30,000 to 100,000 per cm, and no gap is given where it ends well below the cells' lowest transitions. The index is at 633 nm, from ε∞ in a finite field, with that spectrum's dispersion.", "check_against_measurements": {"summary": "Against measurements on dense films and bulk glasses of oxides and oxynitrides, this method's mean error, and its root-mean-square error in a change, were: density 1% low and 5% (45 cases); Young's modulus 18% low and 21% (29 cases); index 1% high and 3% (34 cases); dielectric constant κ 3% low and 37% (76 cases); Tauc gap 13% low and 23% (31 cases, and 1 with no value). Over amorphous materials of all sorts, they were 1% high and 2% for 50 bond lengths, and 1% high and 13% for 53 coordination numbers. No formation energy or thermal conductivity was compared.", "properties": {"density": {"bar": "met", "least_change_taken_as_resolved": "12%"}, "Young's modulus": {"bar": "missed, with an error in a change of 21% (23% among films), against a bar of 11% and 64% for predicting no change", "least_change_taken_as_resolved": "26%"}, "refractive index": {"bar": "missed, with an error in a change of 4.1% among films, against a bar of 3.5% and 19% for predicting no change", "least_change_taken_as_resolved": "7%"}, "dielectric constant κ": {"bar": "missed, with an error in a change of 37% (45% among films), against a bar of 15% and 90% for predicting no change", "least_change_taken_as_resolved": "57%"}, "Tauc gap": {"bar": "missed, with an error in a change of 23%, against a bar of 9% and 39% for predicting no change", "least_change_taken_as_resolved": "26%"}, "mean bond length": {"bar": "missed, with an error in a change of 2.7% among films, against a bar of 2% and 22% for predicting no change", "least_change_taken_as_resolved": "4%"}, "mean coordination number": {"bar": "missed, with an error in a change of 13% (15% among films), against a bar of 10% and 69% for predicting no change", "least_change_taken_as_resolved": "17%"}}}, "atoms_in_the_cell": {"Ge": 10, "O": 68, "Si": 24}, "density_g_per_cm3": 2.772, "youngs_modulus_gpa": 58.237, "mean_coordination": 4.0, "mean_bond_length_angstrom": 1.66, "formation_energy_ev_per_atom": -2.584, "bulk_modulus_gpa": 30.836, "shear_modulus_gpa": 24.568, "failures": [], "structure_from_the_learned_potential": {"cubic_cell_side_angstrom": 11.503, "positions_angstrom": {"Ge": [[7.719, 8.779, 7.481], [5.159, 4.474, 11.368], [8.763, 8.398, 4.406], [7.899, 9.712, 11.135], [5.971, 3.161, 7.43], [1.818, 8.92, 5.338], [4.721, 11.442, 10.689], [1.701, 3.026, 6.918], [2.314, 5.139, 0.803], [7.296, 0.335, 6.811]], "O": [[8.995, 1.857, 3.883], [6.183, 3.367, 10.487], [3.545, 1.032, 10.055], [1.196, 3.888, 1.295], [5.43, 6.113, 10.829], [10.951, 9.937, 8.637], [0.256, 10.446, 2.178], [3.859, 0.926, 4.518], [1.735, 1.633, 5.824], [7.418, 5.833, 5.479], [10.981, 10.544, 11.228], [1.963, 10.043, 0.139], [3.522, 5.024, 4.264], [4.116, 9.887, 10.123], [7.335, 10.576, 1.025], [10.275, 2.341, 6.078], [8.008, 6.377, 10.444], [2.713, 6.233, 2.128], [4.871, 5.965, 6.256], [7.232, 8.146, 3.656], [5.236, 3.421, 5.828], [5.389, 9.041, 1.954], [1.512, 6.177, 11.16], [9.769, 3.246, 8.569], [1.205, 8.62, 6.962], [4.639, 2.795, 8.475], [9.658, 6.928, 4.693], [9.138, 8.497, 11.331], [10.685, 6.888, 10.083], [5.782, 2.304, 3.453], [8.54, 9.056, 5.99], [6.684, 1.862, 1.029], [10.828, 3.224, 10.98], [3.716, 0.693, 7.255], [8.856, 8.185, 8.662], [9.57, 9.571, 3.412], [2.59, 10.472, 5.543], [0.383, 9.138, 4.418], [7.773, 3.733, 2.47], [8.845, 0.212, 6.048], [10.761, 5.58, 0.824], [10.579, 0.967, 9.502], [5.426, 4.166, 1.574], [0.34, 4.045, 7.087], [5.948, 11.234, 3.207], [8.476, 2.111, 10.583], [1.654, 8.457, 9.563], [6.649, 4.747, 7.779], [7.189, 1.905, 7.635], [6.857, 6.998, 1.313], [6.562, 7.477, 7.427], [6.124, 0.575, 5.582], [9.511, 4.955, 6.665], [10.303, 3.205, 2.028], [6.576, 8.602, 10.661], [2.886, 4.248, 6.632], [9.48, 4.45, 4.19], [6.987, 10.374, 7.753], [0.17, 8.158, 0.782], [4.98, 6.899, 3.29], [8.696, 10.746, 9.964], [10.898, 0.151, 4.443], [2.028, 2.348, 8.488], [2.719, 7.636, 4.528], [6.276, 0.632, 10.239], [3.446, 4.272, 11.297], [1.907, 10.67, 8.846], [4.722, 11.34, 0.912]], "Si": [[4.126, 4.63, 5.706], [9.156, 3.292, 3.14], [0.966, 9.388, 8.359], [6.409, 6.013, 6.755], [3.485, 1.66, 8.568], [11.127, 3.981, 0.884], [6.131, 7.741, 2.564], [10.297, 3.61, 7.098], [6.387, 3.001, 2.15], [0.039, 6.753, 11.472], [5.863, 10.566, 1.763], [2.496, 9.771, 10.128], [9.007, 5.553, 5.25], [9.926, 2.395, 9.925], [6.923, 1.98, 10.933], [5.434, 0.909, 4.181], [0.462, 9.755, 0.728], [3.442, 6.493, 3.56], [2.957, 0.527, 5.805], [10.322, 10.906, 9.81], [9.781, 1.137, 5.114], [11.039, 10.25, 3.617], [6.71, 7.033, 11.193], [9.178, 7.443, 10.061]]}}, "structure_relaxed_by_dft": {"cubic_cell_side_angstrom": 11.424, "positions_angstrom": {"Ge": [[7.488, 8.752, 7.451], [5.128, 4.428, 11.111], [8.671, 8.344, 4.415], [7.838, 9.658, 10.948], [5.912, 3.165, 7.483], [1.881, 8.82, 5.27], [4.688, 11.298, 10.639], [1.651, 2.952, 6.884], [2.346, 5.078, 0.742], [7.244, 0.371, 6.836]], "O": [[8.866, 1.929, 4.001], [6.231, 3.318, 10.318], [3.509, 0.99, 10.042], [1.24, 3.879, 1.366], [5.322, 6.044, 10.454], [10.891, 9.85, 8.481], [0.185, 10.41, 2.128], [3.873, 0.895, 4.51], [1.704, 1.531, 5.819], [7.331, 5.979, 5.635], [10.875, 10.441, 11.089], [1.937, 9.967, 0.125], [3.561, 4.943, 4.19], [4.091, 9.747, 10.051], [7.337, 10.496, 0.961], [10.202, 2.341, 6.154], [7.909, 6.329, 10.163], [2.832, 6.191, 2.021], [4.754, 5.928, 6.272], [7.524, 7.728, 3.294], [5.266, 3.405, 5.833], [5.486, 8.977, 2.05], [1.503, 6.106, 11.04], [9.738, 3.283, 8.653], [1.219, 8.478, 6.865], [4.529, 2.836, 8.485], [9.646, 7.017, 5.011], [9.053, 8.414, 11.122], [10.61, 6.8, 9.941], [5.653, 2.388, 3.377], [7.856, 9.042, 5.776], [6.566, 1.845, 0.993], [10.785, 3.096, 11.062], [3.745, 0.707, 7.244], [8.824, 8.114, 8.406], [9.491, 9.579, 3.518], [2.694, 10.333, 5.574], [0.465, 9.154, 4.355], [7.725, 3.707, 2.397], [8.832, 0.185, 6.136], [10.685, 5.528, 0.812], [10.572, 0.961, 9.39], [5.411, 4.216, 1.418], [0.346, 4.052, 7.072], [6.029, 11.245, 3.185], [8.468, 1.984, 10.581], [1.614, 8.349, 9.487], [6.539, 4.762, 7.852], [7.14, 1.918, 7.71], [6.659, 6.877, 1.054], [6.313, 7.471, 7.618], [6.193, 0.742, 5.533], [9.391, 4.932, 6.762], [10.294, 3.267, 2.218], [6.508, 8.582, 10.411], [2.852, 4.127, 6.527], [9.239, 4.565, 4.248], [6.813, 10.363, 7.772], [0.139, 8.088, 0.747], [5.072, 6.793, 3.277], [8.644, 10.668, 9.761], [10.829, 0.228, 4.432], [1.949, 2.278, 8.467], [2.759, 7.553, 4.418], [6.239, 0.561, 10.156], [3.411, 4.173, 11.108], [1.927, 10.547, 8.73], [4.701, 11.191, 0.939]], "Si": [[4.109, 4.565, 5.66], [9.047, 3.35, 3.223], [0.976, 9.267, 8.249], [6.255, 6.037, 6.864], [3.43, 1.644, 8.565], [11.082, 3.945, 0.99], [6.189, 7.575, 2.433], [10.225, 3.617, 7.165], [6.309, 3.037, 2.069], [0.026, 6.685, 11.347], [5.905, 10.501, 1.78], [2.47, 9.657, 10.041], [8.899, 5.622, 5.397], [9.908, 2.34, 9.941], [6.896, 1.915, 10.831], [5.442, 0.983, 4.146], [0.425, 9.688, 0.699], [3.518, 6.408, 3.481], [2.983, 0.489, 5.802], [10.272, 10.82, 9.652], [9.704, 1.156, 5.169], [10.97, 10.244, 3.61], [6.583, 6.982, 10.865], [9.111, 7.377, 9.838]]}}, "run_times": ["melt and quench on the learned potential PET-MAD-S 1.6, 6 runs (99 to 102 atoms): 3,506 to 9,438 s each on 4 vCPUs (AMD EPYC, Intel Xeon).", "r²SCAN+rVV10 relaxation in VASP, 6 runs (99 to 102 atoms): 365 to 1,252 s each on 16 vCPUs (AMD EPYC, Intel Xeon).", "r²SCAN response to a field in VASP, 4 runs (99 to 102 atoms): 1,110 to 1,811 s each on 16 vCPUs (AMD EPYC, Intel Xeon).", "r²SCAN response to a field in VASP (again, by damped steps, as the Born charges had missed their sum rule), 3 runs (99 to 102 atoms): 1,234 to 3,696 s each on 16 vCPUs (AMD EPYC).", "r²SCAN+rVV10 force constants in VASP, 4 runs (99 to 102 atoms): 768 to 1,314 s each on 16 vCPUs (AMD EPYC, Intel Xeon).", "r²SCAN+rVV10 elastic constants in VASP, 6 runs (99 to 102 atoms): 1,489 to 3,454 s each on 16 vCPUs (AMD EPYC, Intel Xeon).", "HSE06 levels in VASP, 4 runs (99 to 102 atoms): 189 to 420 s each on 16 vCPUs (AMD EPYC, Intel Xeon).", "r²SCAN optical spectrum in VASP, 4 runs (99 to 102 atoms): 503 to 1,404 s each on 16 vCPUs (AMD EPYC, Intel Xeon)."]}